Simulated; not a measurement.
{"formula": "BaGa2Sb2", "space_group": "Pnma", "property": "relaxed structure and formation energy", "method": {"name": "r²SCAN+rVV10", "program": "dft", "known_error": "On compounds with a large volume per atom in our tests, it missed measured formation enthalpies by 0.06 eV per atom and volumes by 1.7% on average. Its competing phases and elements may have used one too. Put on one zero, their energies agreed within 0.13 meV per atom in nine of ten, but about one magnetic run in fifty ended in another state."}, "notes": ["A learned potential took the relaxation's first steps, and DFT finished it. No distortion of lower symmetry was looked for, except any that an order of spins or orbitals brings, so the crystal may be unstable against one.", "The values with spin–orbit coupling rest on a further run, with no atom moved. All the others leave it out.", "The hull is built from a list of measured and predicted phases of these elements, in the same method. Most of those were relaxed by a learned potential and then loosely by DFT, which in a few left the potential's cell as it was.", "A label such as Ba1 counts that element's sites, in the structure's order.", "The formation energy is relative to bcc Ba, α-Ga and rhombohedral Sb."], "caution": "Some of these results are doubtful; see the notes after them.", "values": {"formation_energy_eV_per_atom": -0.664, "energy_above_hull_meV_per_atom": 0, "cohesive_energy_eV_per_atom": 3.44, "band_gap_eV": 0.24, "gap_is_direct": false, "least_direct_gap_eV": 0.33, "density_g_per_cm3": 5.94, "volume_Å3_per_atom": 29.08, "magnetic_order": "none", "formation_energy_with_spin_orbit_eV_per_atom": -0.664, "band_gap_with_spin_orbit_eV": 0.22, "least_direct_gap_with_spin_orbit_eV": 0.3, "dimensions_of_bonding": 3, "is_polar": false, "nearest_neighbours_Å": {"Ga–Ga": 2.5, "Ga–Sb": 2.66, "Ba–Ga": 3.36}, "neighbours": {"Ba1": "4 Ga (2 at 3.42 and 2 at 3.75 Å) and 6 Sb at 3.53 to 3.79 Å [1 more Sb at 4.14 Å]", "Ba2": "5 Ga (2 at 3.36, 1 at 3.58 and 2 at 3.69 Å) and 6 Sb at 3.52 to 3.65 Å [1 more Sb at 4.03 Å]", "Ga1, Ga2 and Ga4": "1 Ga at 2.50 to 2.55 Å, 3 Sb at 2.66 to 2.81 Å and 2 Ba at 3.42 to 3.75 Å", "Ga3": "1 Ga at 2.55 Å, 3 Sb (2 at 2.68 and 1 at 2.78 Å) and 3 Ba (2 at 3.36 and 1 at 3.58 Å)", "Sb1": "3 Ga (1 at 2.66 and 2 at 2.68 Å) and 2 Ba at 3.52 Å [1 more Ba at 4.03 Å]", "Sb2": "3 Ga (2 at 2.73 and 1 at 2.78 Å) and 4 Ba (2 at 3.54, 1 at 3.65 and 1 at 3.79 Å)", "Sb3": "3 Ga (1 at 2.70 and 2 at 2.71 Å) and 3 Ba (2 at 3.53 and 1 at 3.58 Å)", "Sb4": "3 Ga (2 at 2.71 and 1 at 2.81 Å) and 3 Ba (1 at 3.53 and 2 at 3.56 Å) [1 more Ba at 4.14 Å]"}, "lowest_mixture_of_other_formulas": [{"formula": "Ba7Ga4Sb9", "space_group": "Pmmn", "share_of_atoms": 0.485, "formation_energy_eV_per_atom": -0.967, "structure_is_from": "the Materials Project"}, {"formula": "GaSb", "space_group": "F-43m", "share_of_atoms": 0.364, "formation_energy_eV_per_atom": -0.206, "structure_is_from": "the Materials Project"}, {"formula": "BaGa4", "space_group": "I4/mmm", "share_of_atoms": 0.151, "formation_energy_eV_per_atom": -0.527, "structure_is_from": "the Materials Project"}], "energy_above_that_mixture_meV_per_atom": -40}, "measured": ["Measured at an unlisted temperature: a = 25.454 Å, b = 4.442 Å and c = 10.273 Å (Kim and Kanatzidis, Inorganic Chemistry, 2001; COD 4319982). The relaxed volume is 0.1% larger. In the measured cell, the relaxed fractional coordinates put every atom within 0.04 Å of its measured place.", "Measured: band gap 0.35 eV (orthorhombic, approximate).", "Measured: density 5.95 g/cm³ (orthorhombic, calculated from X-ray cell).", "Measured: volume 29.04 Å³/atom (293 K, diffraction)."], "structure": {"cell": {"a": 25.543, "b": 4.437, "c": 10.262}, "sites": [["Ba", "4c", 0.0382, 0.25, 0.2198], ["Ba", "4c", 0.2926, 0.25, 0.9492], ["Ga", "4c", 0.0349, 0.25, 0.6036], ["Ga", "4c", 0.0791, 0.25, 0.8214], ["Ga", "4c", 0.2848, 0.25, 0.2972], ["Ga", "4c", 0.3181, 0.25, 0.5314], ["Sb", "4c", 0.171, 0.25, 0.6995], ["Sb", "4c", 0.1857, 0.25, 0.1854], ["Sb", "4c", 0.4212, 0.25, 0.4725], ["Sb", "4c", 0.4302, 0.25, 0.9797]], "relaxed_in": "r²SCAN+rVV10", "before_relaxation": {"source": "a measured one from the Crystallography Open Database", "space_group": "Pnma", "cell": {"a": 25.454, "b": 4.442, "c": 10.273}, "sites": [["Ba", "4c", 0.0393, 0.25, 0.2205], ["Ba", "4c", 0.2926, 0.25, 0.9502], ["Ga", "4c", 0.035, 0.25, 0.6029], ["Ga", "4c", 0.0788, 0.25, 0.8232], ["Ga", "4c", 0.2857, 0.25, 0.2985], ["Ga", "4c", 0.3187, 0.25, 0.5344], ["Sb", "4c", 0.1708, 0.25, 0.6993], ["Sb", "4c", 0.1856, 0.25, 0.188], ["Sb", "4c", 0.4221, 0.25, 0.4737], ["Sb", "4c", 0.4296, 0.25, 0.9805]]}}, "notes_on_the_results": {"notes": ["With a gap as narrow as this crystal's, r²SCAN+rVV10 can put the wrong valley lowest, as it does in Ge.", "Learned potentials relaxed some other structures of this formula and put them higher, and DFT didn't calculate them, so one may still be lower. The nearest is in space group P2_1/c, and is estimated to lie about 35 meV per atom higher.", "The relaxed crystal is itself among the listed phases, one from the Materials Project, and the Materials Project or the COD lists a sample in its space group.", "No moments survive from a start with parallel spins.", "The band gap is indirect, from a point near k = (0.03, 0.08, 0.14) to Γ. At their nearest, the two edges' k-points lie 0.14 Å⁻¹ apart. The least direct gap lies at a point near k = (0, 0, 0.29). Here k is in the reciprocal axes of the conventional cell.", "Its band edges weren't searched for again with spin–orbit coupling, so its gap with that may be too wide. Spin–orbit coupling changes the gap little, and narrows the direct gaps little on average, so the bands are taken not to be inverted by it.", "In r²SCAN+rVV10, a gap as narrow as this crystal's is often half the real one, or less."]}, "run_times": {"relaxation_and_ground_state": ["The learned potential PET-MAD, first guess at the structure, which DFT may not use (40 atoms): 23 s on 4 vCPUs (AMD EPYC).", "r²SCAN+rVV10 single point, 5 runs (40 atoms): from 11 s (12 k-points, light settings) to 30 s (36 k-points) on 16 vCPUs (AMD EPYC), summing to 1.8 min.", "r²SCAN+rVV10 relaxation (40 atoms, 20 k-points, 7 steps): 43 s on 16 vCPUs (AMD EPYC).", "r²SCAN+rVV10 single point with band energies, 4 runs (40 atoms, 20 k-points): from 25 s (bands at 8 k-points) to 82 s (bands at 44 k-points) on 16 vCPUs (AMD EPYC), summing to 3.5 min.", "r²SCAN+rVV10+SOC single point with band energies (40 atoms, 12 k-points, bands at 15 k-points): 1.8 min on 16 vCPUs (AMD EPYC).", "Together these used 2.1 vCPU-hours."]}}